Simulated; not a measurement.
{"formula": "Ti3Sn2O10", "space_group": "Cmm2", "property": "Pockels effect", "method": {"name": "r²SCAN perturbation theory for χ⁽²⁾, the Raman tensors, the Born charges and the vibrations at Γ, in a clamped cell at 0 K and at low optical frequency", "program": "The DFT code, with our own scripts for combining those by Veithen, Gonze and Ghosez's formula", "known_error": "In our tests of χ⁽²⁾, from which the electrons' part follows, on 17 crystals with gaps over 1.5 eV in r²SCAN, a main entry was typically 15% from the one measured with infrared light and at worst 3 times it, in NaNO₂, and small entries were far rougher."}, "notes": ["The electrons' response keeps r²SCAN's own gap, which is about 2.2 eV on its k-mesh, though a mesh can miss the band edges. The electrons' part of r doesn't rest on the vibrations, and is given for its own best directions.", "Where a cation has a lone pair, as Pb, Bi and Sn can, r²SCAN can greatly overstate the polar distortion, as it did in PbTiO₃ and Sn₂P₂S₆.", "The values leave out spin–orbit coupling.", "The remaining notes are on the crystal's structure and ground state.", "The gap in r²SCAN is typically 20 to 30% too narrow, by our tests."], "structure": {"cell": {"a": 6.591, "b": 6.597, "c": 15.296}, "sites": [["Ti", "2a", 0, 0, 0], ["Ti", "2a", 0, 0, 0.192], ["Ti", "2a", 0, 0, 0.3916], ["Ti", "2a", 0, 0, 0.591], ["Ti", "2b", 0, 0.5, 0.0917], ["Ti", "2b", 0, 0.5, 0.6894], ["Sn", "2a", 0, 0, 0.791], ["Sn", "2b", 0, 0.5, 0.2893], ["Sn", "2b", 0, 0.5, 0.4926], ["Sn", "2b", 0, 0.5, 0.8946], ["O", "4d", 0.297, 0, 0.3909], ["O", "4d", 0.2999, 0, 0.1869], ["O", "4d", 0.2999, 0, 0.5951], ["O", "4d", 0.3011, 0, 0.9993], ["O", "4d", 0.3088, 0, 0.7879], ["O", "4e", 0, 0.1876, 0.2906], ["O", "4e", 0, 0.1877, 0.4907], ["O", "4e", 0, 0.1913, 0.8978], ["O", "4e", 0, 0.1941, 0.0935], ["O", "4e", 0, 0.1994, 0.6858]], "relaxed_in": "r²SCAN", "starting_structure": "a calculated one from the Materials Project"}, "values": {"largest_r_pm_per_V": null, "largest_n3r_pm_per_V": null, "largest_n3r_over_the_permittivity_along_the_field_pm_per_V": null, "largest_electrons_part_pm_per_V": 0.19, "refractive_indices_for_light_polarised": {"along a": 2.352, "along b": 2.278, "along c": 2.465}}, "ground_state": {"method": "r²SCAN", "program": "dft", "energy_above_hull_meV_per_atom": 36, "magnetic_order": "none"}, "notes_on_the_results": {"notes": ["No r is given. A vibration at Γ is imaginary, at 73i cm⁻¹, so in r²SCAN the crystal would distort, unless zero-point motion or heat holds it. The ions' response is given only at a minimum. That vibration's kinetic energy is 87% Ti. Moving the atoms along the vibration at 73i cm⁻¹ would lower the space group to Cm."]}, "run_times": {"this_property": ["r²SCAN DFPT Raman tensors and χ⁽²⁾ with their ground state (30 atoms, 50 k-points, further k-points of its own for the field's response): 6.8 min on 16 vCPUs (AMD EPYC).", "r²SCAN DFPT Γ-point phonons, permittivity and Born charges with their ground state (30 atoms, 50 k-points, further k-points of its own for the field's response): 3.5 min on 16 vCPUs (AMD EPYC).", "Together these used 2.8 vCPU-hours."]}}